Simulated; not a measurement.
{"formula": "Ba2Y2O5", "space_group": "P4/mmm", "property": "spin–orbit splittings at the band edges", "method": {"name": "r²SCAN with spin–orbit coupling", "program": "dft", "known_error": "In our tests on 11 semiconductors with no atom heavier than tellurium, r²SCAN's split-off energies were typically 5% under the measured ones (in Carrier and Wei, arXiv:cond-mat/0403409), while its gaps are usually too narrow, and its spin splittings have had only one test against measurement (Sakano et al., arXiv:1205.3005)."}, "notes": ["The bands, and so the gap, were made self-consistent with spin–orbit coupling, with no atom moved.", "The crystal has an inversion, which with time reversal keeps every level twofold, so no band's spins are split.", "The remaining notes are on the crystal's structure and ground state.", "The gap in r²SCAN is typically 20 to 30% too narrow, by our tests."], "caution": "The crystal's structure or ground state is in some doubt; see the notes after the results.", "structure": {"cell": {"a": 4.388, "c": 8.414}, "sites": [["Ba", "1a", 0, 0, 0], ["Ba", "1b", 0, 0, 0.5], ["Y", "2h", 0.5, 0.5, 0.2504], ["O", "1c", 0.5, 0.5, 0], ["O", "4i", 0, 0.5, 0.2917]], "relaxed_in": "r²SCAN", "starting_structure": "a calculated one from the Open Quantum Materials Database"}, "values": {"r²SCAN_gap_without_the_coupling_eV": 2.54, "r²SCAN_gap_with_the_coupling_eV": 2.54, "valence_top_at": "M", "conduction_bottom_at": "M", "valence_spin_splitting_meV": 0, "valence_spin_splitting_coefficient_α_eV_Å": 0, "conduction_spin_splitting_meV": 0, "conduction_spin_splitting_coefficient_α_eV_Å": 0}, "ground_state": {"method": "r²SCAN", "program": "dft", "energy_above_hull_meV_per_atom": 103, "magnetic_order": "none"}, "notes_on_the_results": {"notes": ["Without the coupling, neither edge is a threefold level that lies clear of the other bands, so no split-off energy is given.", "The remaining notes are on the crystal's structure and ground state.", "Another structure of this formula, one built by analogy in space group Pbam, lies 52 meV per atom below the crystal."]}, "run_times": {"this_property": ["r²SCAN+SOC single point with band energies (9 atoms, 64 k-points, with a search for the band edges over many further k-points): 10 s on 16 vCPUs (AMD EPYC)."]}}